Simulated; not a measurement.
{"formula": "Ca6AgAu3", "space_group": "P2_1/m", "property": "Bader charges", "method": {"name": "r²SCAN, with Bader's analysis of the density", "program": "our DFT code", "known_error": "In our tests on over 100 crystals, our DFT code's and VASP's mean charges of an element differed by 0.01 e in the median, and by about 0.3 e at most, in perchlorates, where our DFT code's match a calculation with all the electrons."}, "notes": ["Sites are numbered by element in the order of the structure's list, and are given only where an element's atoms differ by 0.05 e or more.", "A Bader charge is not an oxidation state: in a salt it's usually smaller, and in an alloy it also counts how the atoms share the space.", "Our own script averages the atoms' charges, and gives any maximum of the density on a bond between two like atoms of a non-metal or metalloid to those atoms.", "Electrons between the atoms, as in an electride, count as an atom's unless the density has a maximum there.", "The values leave out spin–orbit coupling."], "structure": {"cell": {"a": 11.025, "b": 4.327, "c": 13.031, "beta": 110.12}, "sites": [["Ca", "2e", 0.0241, 0.25, 0.3877], ["Ca", "2e", 0.0762, 0.25, 0.909], ["Ca", "2e", 0.3925, 0.25, 0.568], ["Ca", "2e", 0.6566, 0.25, 0.9027], ["Ca", "2e", 0.6627, 0.25, 0.204], ["Ca", "2e", 0.7553, 0.25, 0.6786], ["Ag", "2e", 0.4223, 0.25, 0.2908], ["Au", "2e", 0.1368, 0.25, 0.1597], ["Au", "2e", 0.3988, 0.25, 0.9633], ["Au", "2e", 0.8041, 0.25, 0.4659]], "relaxed_in": "r²SCAN", "starting_structure": "a calculated one from the Alexandria database"}, "values": {"mean_charges_e": {"Ca": 1.3, "Ag": -1.72, "Au": -2.03}, "charges_of_unlike_sites_e": {"Ca1": 1.26, "Ca2": 1.33, "Ca3": 1.3, "Ca4": 1.36, "Ca5": 1.31, "Ca6": 1.25, "Au1": -2.17, "Au2": -1.72, "Au3": -2.22}, "mean_basin_volumes_Å3": {"Ca": 17.5, "Ag": 42.6, "Au": 48.2}}, "ground_state": {"method": "r²SCAN", "program": "our DFT code", "energy_above_hull_meV_per_atom": 74, "magnetic_order": "none"}, "run_times": {"this_property": ["Our DFT code, r²SCAN single point with Bader charges (20 atoms, 160 k-points): 40 s on 16 vCPUs (Intel Xeon)."]}}